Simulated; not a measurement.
{"formula": "Sr3Rh3Sn", "space_group": "Cmcm", "property": "relaxed structure and formation energy", "method": {"name": "r²SCAN", "program": "dft", "known_error": "On alloys and other crystals with few anions or none in our tests, it missed measured formation enthalpies by 0.05 eV per atom and volumes by 1.5% on average. Its competing phases and elements may have used any of our builds. Put on one zero, their energies agreed within 0.13 meV per atom in nine of ten, but about one magnetic run in fifty ended in another state."}, "notes": ["A learned potential took the relaxation's first steps, and DFT finished it. No distortion of lower symmetry was looked for, except any that an order of spins or orbitals brings, so the crystal may be unstable against one.", "The values with spin–orbit coupling rest on a further run, with no atom moved. All the others leave it out.", "The hull is built from a list of measured and predicted phases of these elements, in the same method. Most of those were relaxed by a learned potential and then loosely by DFT, which in a few left the potential's cell as it was.", "In our tests the cohesive energies of 22 transition metals missed by 0.4 eV per atom on average, and a compound carries its elements' errors in proportion.", "The states at the Fermi level are averaged over about 0.1 eV.", "A label such as Sr1 counts that element's sites, in the structure's order.", "The formation energy is relative to fcc Sr (ferromagnetic in r²SCAN, unlike the real metal; the moments lower that metal by about 8 meV per Sr atom), fcc Rh and grey Sn.", "Our list of phases has no other structure of this formula, so none was compared.", "r²SCAN puts grey tin, the reference for Sn, about 0.1 eV per atom too far below white tin, the metal (against the real difference in Mehl et al., arXiv:2010.07168). So a metal's formation energy can be about 0.1 eV too high for each Sn atom, as our fit to measured intermetallics also finds, with a wide scatter. That changes its energy above the hull only where elemental Sn is a competing phase."], "structure": {"cell": {"a": 4.41, "b": 11.255, "c": 14.097}, "sites": [["Sr", "4c", 0, -0.0003, 0.25], ["Sr", "8f", 0, 0.2826, 0.1091], ["Rh", "4c", 0, 0.6881, 0.25], ["Rh", "8f", 0, 0.4314, 0.5902], ["Sn", "4a", 0, 0, 0]], "relaxed_in": "r²SCAN", "before_relaxation": {"source": "a calculated one from the Alexandria database", "space_group": "Cmcm", "cell": {"a": 4.444, "b": 11.275, "c": 14.198}, "sites": [["Sr", "4c", 0, 0.0019, 0.25], ["Sr", "8f", 0, 0.2844, 0.1089], ["Rh", "4c", 0, 0.6943, 0.25], ["Rh", "8f", 0, 0.4294, 0.5897], ["Sn", "4a", 0, 0, 0]]}}, "values": {"formation_energy_eV_per_atom": -0.469, "energy_above_hull_meV_per_atom": 16, "cohesive_energy_eV_per_atom": 4.04, "band_gap_eV": 0.0, "states_at_fermi_level_per_eV_per_atom": 0.55, "unenhanced_sommerfeld_coefficient_mJ_per_K2_per_mol_of_atoms": 1.3, "density_g_per_cm3": 6.55, "volume_Å3_per_atom": 24.99, "magnetic_order": "none", "formation_energy_with_spin_orbit_eV_per_atom": -0.467, "band_gap_with_spin_orbit_eV": 0.0, "states_at_fermi_level_with_spin_orbit_per_eV_per_atom": 0.56, "dimensions_of_bonding": 3, "is_polar": false, "nearest_neighbours_Å": {"Rh–Rh": 2.62, "Rh–Sn": 2.66, "Sr–Rh": 3.06}, "neighbours": {"Sr1": "7 Rh (2 at 3.06, 4 at 3.25 and 1 at 3.51 Å), 2 Sn at 3.52 Å and 6 Sr (2 at 3.75 and 4 at 3.85 Å)", "Sr2": "6 Rh at 3.15 to 3.28 Å, 3 Sn (1 at 3.53 and 2 at 3.64 Å) and 6 Sr (1 at 3.75, 4 at 3.85 and 1 at 3.97 Å)", "Rh1": "2 Rh at 2.62 Å (118° apart) and 7 Sr (2 at 3.06, 4 at 3.15 and 1 at 3.51 Å)", "Rh2": "2 Rh at 2.62 and 2.97 Å, 2 Sn at 2.66 Å and 6 Sr at 3.23 to 3.28 Å", "Sn": "4 Rh at 2.66 Å and 8 Sr (2 at 3.52, 2 at 3.53 and 4 at 3.64 Å) [icosahedron]"}, "lowest_mixture_of_other_formulas": [{"formula": "SrRh2", "space_group": "Fd-3m", "share_of_atoms": 0.429, "formation_energy_eV_per_atom": -0.278, "structure_is_from": "the Materials Project"}, {"formula": "Sr2Rh2Sn", "space_group": "C2/c", "share_of_atoms": 0.357, "formation_energy_eV_per_atom": -0.575, "structure_is_from": "OQMD"}, {"formula": "Sr2Sn", "space_group": "Pnma", "share_of_atoms": 0.214, "formation_energy_eV_per_atom": -0.753, "structure_is_from": "the Materials Project"}], "energy_above_that_mixture_meV_per_atom": 16}, "notes_on_the_results": {"notes": ["The relaxed crystal is itself among the listed phases, one from Alexandria.", "No lower state came from starting with parallel or opposed spins."]}, "run_times": {"relaxation_and_ground_state": ["The learned potential PET-MAD, first guess at the structure, which DFT may not use (14 atoms): 15 s on 4 vCPUs (AMD EPYC).", "r²SCAN single point, 2 runs (14 atoms): 17 s (96 k-points, light settings) and 29 s (24 k-points, spin-polarised) on 4 vCPUs (AMD EPYC).", "r²SCAN single point, 9 runs: from 11 s (14 atoms, 96 k-points, spin-polarised, light settings) to 26 s (28 atoms, 48 k-points, spin-polarised, light settings) on 16 vCPUs (AMD EPYC), summing to 2.5 min.", "r²SCAN relaxation (14 atoms, 180 k-points, 7 steps): 21 s on 16 vCPUs (AMD EPYC).", "r²SCAN single point with band energies (14 atoms, 180 k-points, bands at 150 k-points): 44 s on 16 vCPUs (AMD EPYC).", "r²SCAN single point with density of states (14 atoms, 54 k-points, 432-point k-mesh for the density of states): 14 s on 16 vCPUs (AMD EPYC).", "r²SCAN+SOC single point with density of states (14 atoms, 54 k-points, 432-point k-mesh for the density of states): 47 s on 16 vCPUs (AMD EPYC).", "Together these used 77 vCPU-minutes."]}}